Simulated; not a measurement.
{"formula": "CaAg4Cl6", "space_group": "Cm", "property": "band gap", "method": {"name": "HSE06, without phonons or spin–orbit coupling, but for the values that name the coupling", "program": "dft", "known_error": "In our tests on 80 compounds of Cu or Ag, HSE06 missed the measured gap by 0.35 eV on average, and was usually too narrow."}, "caution": "The crystal's structure or ground state is in some doubt; see the notes after the results.", "structure": {"cell": {"a": 7.183, "b": 7.105, "c": 9.946, "beta": 99.07}, "sites": [["Ag", "2a", 0, 0, 0], ["Ag", "2a", 0.5053, 0, -0.0077], ["Ag", "4b", -0.0594, 0.2752, 0.6645], ["Ca", "2a", 0.8038, 0, 0.3342], ["Cl", "2a", 0.2335, 0, 0.7912], ["Cl", "2a", 0.7517, 0, 0.7721], ["Cl", "4b", 0.0828, 0.2453, 0.446], ["Cl", "4b", 0.2602, 0.2554, 0.1158]], "relaxed_in": "r²SCAN+rVV10", "starting_structure": "a calculated one from the Alexandria database"}, "values": {"band_gap_eV": 3.17, "gap_type": "direct", "valence_top_at": "Γ", "conduction_bottom_at": "Γ", "least_direct_gap_eV": 3.17, "band_gap_with_spin_orbit_eV": 3.13}, "ground_state": {"method": "r²SCAN+rVV10", "program": "dft", "energy_above_hull_meV_per_atom": 71, "band_gap_eV": 2.19, "magnetic_order": "none"}, "notes_on_the_results": {"notes": ["The gap with spin–orbit coupling is HSE06's, less the 0.04 eV that the coupling takes from the gap in r²SCAN on this structure.", "The remaining notes are on the crystal's structure and ground state.", "The crystal's relaxation moved far from the starting structure."]}, "run_times": {"this_property": ["HSE06 single point with band energies (11 atoms, 48 k-points, bands at 3 k-points): 54 s on 16 vCPUs (Intel Xeon).", "r²SCAN single point, 2 runs (11 atoms): 16 s (48 k-points) and 35 s (180 k-points) on 4 vCPUs (Intel Xeon).", "r²SCAN single point with band energies (11 atoms, 48 k-points, bands at 87 k-points): 19 s on 16 vCPUs (Intel Xeon).", "r²SCAN single point with band energies (11 atoms, 48 k-points, bands at 5 k-points): 11 s on 4 vCPUs (Intel Xeon).", "r²SCAN+SOC single point with band energies (11 atoms, 48 k-points, with a search for the band edges over many further k-points): 81 s on 16 vCPUs (Intel Xeon).", "Together these used 45 vCPU-minutes.", "Of these, the runs added for a study of the band edges with spin–orbit coupling (methods run: r²SCAN, r²SCAN+SOC) used 31 vCPU-minutes.", "A calculation may also rest on runs that weren't added for it."]}}